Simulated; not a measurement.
{"formula": "Pt2AuGa", "space_group": "P4/mmm", "property": "orbital make-up of the electronic states", "method": {"name": "r²SCAN, with Löwdin's projections of the states", "program": "our DFT code", "known_error": "In our tests on 61 crystals, our DFT code and VASP agreed within 0.05 eV on a centre and 1 point on a share nine times in ten, but another choice of orbitals often changes a share by 10 to 60% of itself, and typically moves a centre by 0.1 eV, or by 0.3 for an early metal's d and 0.7 for a metal's p."}, "notes": ["Our DFT code projects the states on free atoms' orbitals, made orthogonal by Löwdin's method, and our own script averages over energy, so counts and shares are approximate.", "A shell's centre is the mean energy of the middle 80% of its filled states, over all its element's atoms, and its marks are the means around their 10% and 90% points. Its count includes its share of the bonds, so a formally empty shell has one too.", "Energies are from the Fermi level, and states are counted down to −12 eV, or −17 for Ga 4s and Ga 4p. A shell may have gaps between its marks, so its centre is a mean and needn't be a level. Weight in a distant band can pull a mark far out, and the centre too.", "Densities of states are of both spins, and are converged to about 5%, except beside narrow peaks and in dips. Those at the Fermi level are averaged over about 0.1 eV, so beside a steep edge they take in its tail.", "The rest of the states lies in shells that aren't named, such as most elements' outer s, or in no orbital, as between the atoms. Most metals' empty p shells aren't projected on, so their neighbours' counts and shares take in part of that weight.", "These states are calculated without spin–orbit coupling, which would split Au 5d and Pt 5d."], "structure": {"cell": {"a": 2.901, "c": 7.355}, "sites": [["Pt", "2g", 0, 0, 0.2811], ["Au", "1c", 0.5, 0.5, 0], ["Ga", "1d", 0.5, 0.5, 0.5]], "relaxed_in": "r²SCAN", "starting_structure": "a calculated one from the Alexandria database"}, "values": {"filled_shells": {"Pt 5d": {"electrons_per_atom": 9.1, "centre_eV": -3.46, "lower_mark_eV": -6.0, "upper_mark_eV": -1.4}, "Au 5d": {"electrons_per_atom": 9.7, "centre_eV": -4.14, "lower_mark_eV": -6.1, "upper_mark_eV": -1.7}, "Ga 4s": {"electrons_per_atom": 1.0, "centre_eV": -8.34, "lower_mark_eV": -11.1, "upper_mark_eV": -3.4}, "Ga 4p": {"electrons_per_atom": 2.2, "centre_eV": -5.3, "lower_mark_eV": -9.3, "upper_mark_eV": -1.3}}, "states_at_the_fermi_level_per_eV_per_atom": 0.23, "mean_states_per_eV_per_atom_in_ranges_from_the_fermi_level": {"−1.5 to 0 eV": 0.56, "−0.3 to 0 eV": 0.25, "0 to 0.3 eV": 0.25, "0 to 1.5 eV": 0.29}, "shares_at_the_fermi_level_percent": {"Pt 5d": 41, "Ga 4p": 21, "Au 5d": 11, "Ga 4s": 2, "the rest": 26}, "states_at_the_fermi_level_per_eV_per_atom_of_its_element": {"Pt 5d": 0.19, "Au 5d": 0.098, "Ga 4s": 0.018, "Ga 4p": 0.19}}, "ground_state": {"method": "r²SCAN", "program": "our DFT code", "energy_above_hull_meV_per_atom": 46, "magnetic_order": "none"}, "notes_on_the_results": {"notes": ["Within 1.5 eV of the Fermi level the density of states, per eV and atom and averaged over about 0.1 eV, is highest (1.65) at the lower end of that range. Within 1.5 eV of the Fermi level it is lowest (0.23) at the Fermi level."]}, "run_times": {"this_property": ["Our DFT code, r²SCAN single point with density of states (4 atoms, 720 k-points, 4,761-point k-mesh for the density of states): 26 s on 4 vCPUs (AMD EPYC)."]}}